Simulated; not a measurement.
{"formula": "LiBaAs", "space_group": "P-6m2", "property": "piezoelectric response", "method": {"name": "r²SCAN+rVV10, from the Berry phases and stresses of strained cells, the Born charges and the vibrations at Γ, at 0 K, with the response to a field in r²SCAN", "program": "dft", "known_error": "In our tests of r²SCAN on three crystals like wurtzite, d₃₃ was 2 to 20% from the measured one, and a soft crystal's coefficients, or those whose electrons' and atoms' parts largely cancel, can be much further off."}, "notes": ["The coefficients are the independent ones of one domain, in Voigt's notation, with x along a and y in the plane of a and b. e is for a held strain, and d for a free crystal. Both change sign in the inverted crystal.", "The remaining notes are on the crystal's structure and ground state.", "A real form can lie above another if it is made at high pressure or temperature. DFT can also misrank two forms, as r²SCAN puts rutile above anatase, and hcp Co above bcc."], "caution": "The crystal's structure or ground state is in some doubt; see the notes after the results.", "structure": {"cell": {"a": 4.506, "c": 4.571}, "sites": [["Li", "1a", 0, 0, 0], ["Ba", "1d", "1/3", "2/3", 0.5], ["As", "1e", "2/3", "1/3", 0]], "relaxed_in": "r²SCAN+rVV10", "starting_structure": "a calculated one from the Materials Project"}, "values": {"largest_longitudinal_e_C_per_m2": 0.3, "largest_longitudinal_d_pC_per_N": 5.2, "largest_shear_d_pC_per_N": 10.3, "size_of_hydrostatic_d_pC_per_N": 0.0, "largest_longitudinal_g_mV_m_per_N": 41.6, "largest_thickness_coupling_k2_percent": 0.9, "largest_shear_thickness_coupling_k2_percent": 2.5, "largest_clamped_film_e31f_C_per_m2": 0.38, "largest_harvesting_figure_GPa": 1.2, "e_C_per_m2": {"e22": -0.3}, "d_pC_per_N": {"d22": -5.2}, "elastic_constants_GPa": {"C11": 80.5, "C12": 21.8, "C13": 13.5, "C33": 85.2, "C44": 19.2}}, "ground_state": {"method": "r²SCAN+rVV10", "program": "dft", "energy_above_hull_meV_per_atom": 44, "magnetic_order": "none"}, "notes_on_the_results": {"notes": ["The longitudinal e is largest in size along the lattice's [1 −1 0], at −0.30 C/m². Of that, −0.16 comes from the electrons with the atoms held, and −0.14 from the atoms' shifts, which follow the vibration at 109 cm⁻¹ (61% As and 37% Ba, by kinetic energy).", "A plate's most nearly longitudinal thickness vibration has a coupling k² of up to 0.9%, with the plate's normal along the lattice's [1 −1 0]. Along it, the static permittivity with the cell held is 13.6, and the stiffness against stretching is 81 GPa. A shear thickness vibration's k² is up to 2.5%, with the normal along a. Its motion is along (x, y, z) = (0.00, 1.00, 0.00), with an e of 0.30 C/m² in size and a stiffness at zero field of 29.4 GPa. The static permittivity along that normal is 13.6.", "In a film that its substrate holds in the plane, the transverse coefficient e₃₁,f, which is the charge on its faces for a stretch in the plane, is up to 0.38 C/m² in size, with the film's normal along the lattice's [1 −1 0]. With that normal, e₃₁,f is +0.38 C/m² for a stretch along (x, y, z) = (0.50, 0.87, 0.00), against +0.05 for one across that. Of the +0.38, +0.20 comes from the electrons with the atoms held, and +0.18 from the atoms' shifts, which follow the vibration at 109 cm⁻¹ (61% As and 37% Ba, by kinetic energy). The harvesting figure e₃₁,f²/ε is up to 1.2 GPa, with the normal along the lattice's [1 −1 0], where the film's relative permittivity is 13.8.", "In size, the largest longitudinal d is 5.2 pC/N, along the lattice's [1 −1 0]. The largest voltage coefficient g of a plate with electrodes on its faces, which is d over the free crystal's permittivity, both along its normal, is 41.6 mV m/N, along the lattice's [1 −1 0]. The largest shear coefficient of any cut is 10.3 pC/N in size, with the field along a, and the shear in a plane that contains the field. The crystal isn't polar, so an equal pressure on all sides gives no polarisation.", "The remaining notes are on the crystal's structure and ground state.", "The crystal lies 44 meV per atom above another structure of this formula, one built by analogy with a form of LiBaP, in space group P6_3/mmc.", "At its size, the gap in r²SCAN+rVV10 is typically 20 to 40% too narrow, by our tests, and can be under half the real one."]}, "run_times": {"this_property": ["r²SCAN+rVV10 finite-difference Γ-point phonons with their ground state (3 atoms, 7×7×7 k-mesh): 45 s on 4 vCPUs (AMD EPYC).", "r²SCAN DFPT permittivity and Born charges with their ground state (3 atoms, 7×7×7 k-mesh, further k-points of its own for the field's response): 51 s on 4 vCPUs (AMD EPYC).", "r²SCAN+rVV10 single point with Berry-phase polarisation, 5 runs (3 atoms, 10×10×10 k-mesh): 8 to 20 s each on 4 vCPUs (AMD EPYC), summing to 63 s.", "Together these used 11 vCPU-minutes."]}}